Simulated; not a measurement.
{"formula": "Mn", "space_group": "I-43m", "property": "surface energy and work function", "of": {"face": "(2 1 1)", "terminations": ["5 Mn (out of 6 Mn), with 2 Mn at 0.67 Å beneath it as cut", "Mn (out of 6 Mn), with Mn at 0.61 Å beneath it as cut"]}, "method": {"name": "r²SCAN on a slab", "program": "dft", "known_error": "In our r²SCAN tests on four faces of Fe and Ni, work functions were 0.25 to 1.0 eV too low, and Fe's mean surface energy matched measurement; other magnets' are untested."}, "notes": ["Those differ slightly, which adds to the error of any difference between the runs, and can by itself fail a check.", "The slab was started in the crystal's magnetic order, and no other was tried at the face.", "The surface stress is rough: in our test on one face of a metal, it went from 0.8 to 1.9 N/m with the mesh and the thickness.", "The moments are sizes, for each element's outermost atoms, however deep those lie. Each is within a sphere whose radius is about 0.4 of its atom's shortest bond, so a change in that bond at the face changes the value by that alone.", "The cut breaks 62.9 Mn–Mn (2.45 to 3.20 Å) bonds per nm², for the two new faces together.", "The slab's two sides differ, so its energy and stress are their means, and any pair of numbers is in the order of the terminations.", "The slab is bare and stoichiometric. A learned potential (PET-OMat) chose its cut and starting positions, from which r²SCAN relaxed it, with its middle held. A reconstruction may have been missed, and no other thickness was tried.", "The remaining notes are on the crystal's structure and ground state.", "A real form can lie above another if it is made at high pressure or temperature. DFT can also misrank two forms, as r²SCAN puts rutile above anatase, and hcp Co above bcc.", "r²SCAN can give a metal moments that are too large, or that the real one lacks, and can choose the wrong order.", "r²SCAN's large moments on Mn made several metals' volumes over 5% too large in our tests."], "caution": "Some of these results are doubtful; see the notes after them.", "structure": {"cell": {"a": 9.396}, "sites": [["Mn", "2a", 0, 0, 0], ["Mn", "8c", 0.1697, 0.1697, 0.1697], ["Mn", "24g", 0.0966, 0.0966, 0.7104], ["Mn", "24g", 0.1417, 0.1417, 0.4574]], "relaxed_in": "r²SCAN", "starting_structure": "a measured one from the Crystallography Open Database", "slab": {"atoms": 87, "thickness_A": 11.5, "surface_cell": {"a": 8.14, "b": 13.29, "gamma": 90.0}}}, "values": {"mean_surface_energy_J_per_m2": 1.62, "work_function_eV": [3.94, 3.83], "mean_tensile_surface_stress_averaged_over_directions_N_per_m": 1.6, "outer_atoms_move_out_from_slab_middle_A": [{"Mn": {"least": -0.04, "greatest": 0.57}}, {"Mn": -0.35}], "moment_within_spheres_of_topmost_atoms_μB": [{"Mn": 4.06}, {"Mn": 3.98}], "their_moment_within_spheres_in_the_crystal_μB": [{"Mn": 3.4}, {"Mn": 3.41}]}, "measured": ["The measured work function is 4.1 ± 0.2 eV, at room temperature, from the photoelectric threshold, on a polycrystalline film (Eastman, Physical Review B, 1970).", "A measured value depends on the face, and on how clean and flat the surface was.", "Measured on Mn (I-43m): work function 3.9 eV.", "Measured on Mn (I-43m): work function 3.83 eV (average of many determinations).", "Measured on Mn (I-43m): work function 4.1 eV (photoelectric).", "Measured on Mn (I-43m): work function 3.8 eV (photoelectric).", "Measured on Mn (I-43m): work function 4.14 eV (contact potential)."], "ground_state": {"method": "r²SCAN", "program": "dft", "energy_above_hull_meV_per_atom": 119, "magnetic_order": "ferrimagnetic"}, "notes_on_the_results": {"notes": ["Relaxing moves Mn atoms by up to 1.3 Å, so the values are of a face that has rearranged, and may no longer end as it was cut.", "The cut shares one plane's atoms unevenly between the two sides, and a face that ends in a whole plane can have very different values. The measurements needn't be of this ending.", "Another cut of this face gives 1.58 J/m², as the mean of its two sides.", "Another cut of this face gives 1.67 J/m², as the mean of its two sides.", "The remaining notes are on the crystal's structure and ground state.", "Its volume ends 17% larger than in the measured structure from which it began, which is beyond the usual error.", "Another structure of this formula, in space group Im-3m, lies 119 meV per atom below the crystal."]}, "run_times": {"this_property": ["The learned potential PET-OMat, first guess at the structure, which DFT may not use (29 atoms): 7 s on 4 vCPUs (Intel Xeon).", "The learned potential PET-OMat, screening and relaxations of candidate slabs, 3 runs (at most 96 atoms): from 1.7 min (1 face) to 2.8 min (3 faces) on 16 vCPUs (AMD EPYC), summing to 6.3 min.", "r²SCAN relaxation in a fixed cell (58 atoms, 25 k-points, spin-polarised, cell with vacuum, 6 steps): 7.4 min on 16 vCPUs (AMD EPYC).", "r²SCAN relaxation in a fixed cell, 2 runs (87 atoms, 15 k-points, spin-polarised, cell with vacuum): 28 s (8 steps) and 34 s (10 steps) on one H100 GPU.", "r²SCAN relaxation in a fixed cell (87 atoms, 15 k-points, spin-polarised, cell with vacuum, 14 steps): 18 min on 32 vCPUs (AMD EPYC).", "r²SCAN single point, 4 runs (spin-polarised): from 4.5 min (29 atoms, 490 k-points) to 7.0 min (87 atoms, 36 k-points, cell with vacuum) on 16 vCPUs (AMD EPYC), summing to 22 min.", "r²SCAN single point, 4 runs (spin-polarised): from 6.8 min to 16 min (both of those: 87 atoms, 35 k-points, cell with vacuum) on 32 vCPUs, summing to 37 min.", "r²SCAN relaxation in a fixed cell (87 atoms, 16 k-points, spin-polarised, cell with vacuum, 6 steps): 6.7 h on 16 vCPUs (AMD EPYC).", "Together these used 146 vCPU-hours and 61 s of an H100.", "These runs were for 5 cuts of its faces together."]}}